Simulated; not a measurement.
{"formula": "Y3GaN2", "space_group": "P6_3/mmc", "property": "electric field gradients and quadrupole couplings", "method": {"name": "r²SCAN", "program": "dft", "known_error": "In our tests on 74 crystals, 83 quadrupole couplings of various elements lay typically 10% from the measured ones, and within 25% four times in five, though small ones can be far off."}, "notes": ["The gradients are for atoms at rest. Vzz is the tensor's principal value of largest size. A coupling is the size of eQVzz/h, for the isotope's tabulated quadrupole moment Q (Stone, IAEA, INDC(NDS)-0833, 2021). A site's number counts its element's sites in the structure's order."], "caution": "Some of these results are doubtful; see the notes after them.", "structure": {"cell": {"a": 3.491, "c": 20.504}, "sites": [["Y", "2a", 0, 0, 0], ["Y", "4f", "1/3", "2/3", 0.1339], ["Ga", "2b", 0, 0, 0.25], ["N", "4f", "1/3", "2/3", 0.5705]], "relaxed_in": "r²SCAN", "starting_structure": "a calculated one from the Open Quantum Materials Database"}, "values": {"sites": {"Y1": {"Vzz_1e21_V_per_m2": -0.28, "asymmetry": 0.0}, "Y2": {"Vzz_1e21_V_per_m2": 0.86, "asymmetry": 0.0}, "Ga": {"Vzz_1e21_V_per_m2": -20.5, "asymmetry": 0.0, "Vzz_axis": "along c", "isotope": "69Ga", "quadrupole_coupling_size_MHz": 84.8, "highest_NQR_line_MHz": 42.4}, "N": {"Vzz_1e21_V_per_m2": 0.21, "asymmetry": 0.0, "isotope": "14N", "quadrupole_coupling_size_MHz": 0.103, "highest_NQR_line_MHz": 0.077}}}, "ground_state": {"method": "r²SCAN", "program": "dft", "energy_above_hull_meV_per_atom": 117, "magnetic_order": "none"}, "notes_on_the_results": {"notes": ["By Löwdin's projections, Ga's p orbital along the axis of Vzz holds 1.13 electrons, and the two across it 0.59 each on average. These counts move charge from anions to cations, so they compare only between sites with like neighbours, and to about 0.03 electron. In our tests such counts followed large changes of a gradient, but not always those of about 10%.", "At Y1, Y2 and N, a coarser mesh of k-points may change the gradient by up to a quarter, or by 0.04 × 10²¹ V/m² where it is small."]}, "run_times": {"this_property": ["r²SCAN single point with electric field gradients (12 atoms, 1,296 k-points): 9 s on 16 vCPUs (AMD EPYC).", "r²SCAN single point with electric field gradients (12 atoms, 588 k-points): 13 s on 4 vCPUs (AMD EPYC).", "r²SCAN single point (12 atoms, 588 k-points): 19 s on 4 vCPUs (AMD EPYC).", "Together these used 4.5 vCPU-minutes."]}}